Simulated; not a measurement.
{"formula": "ScAu2", "space_group": "I4/mmm", "property": "electron–phonon coupling and superconductivity", "method": {"name": "Harmonic phonons and their coupling to the electrons by linear response in r²SCAN, without spin–orbit coupling, and then the isotropic Eliashberg equations, with an assumed μ* of 0.13, the conventional value (arXiv:cond-mat/9604124), which we take at the phonons' root mean square energy", "program": "dft", "known_error": "In our tests on 39 superconductors it gave 0.3 to 5.5 times the measured transition temperature, and typically 1.3 times, on 20 its λ was typically 1.5 times the value inferred from experiment, and a few metals that hardly superconduct, or don't, got transitions of up to 12 K."}, "notes": ["The mesh of phonons stands for a supercell 13 Å wide. The electrons' smearing of 0.4 eV, with which the phonons were calculated, can hide a weak charge-density wave. For the sums over the Fermi surface, the phonons and their coupling were interpolated onto a much denser mesh.", "Spin–orbit coupling is left out, which may matter with Au.", "A transition temperature of zero means that none was found down to 0.1 K."], "values": {"electron_phonon_coupling_lambda": 0.18, "lambda_by_the_element_that_moves": {"Sc": 0.05, "Au": 0.13}, "three_lowest_branches_share_of_lambda_percent": 44, "most_strongly_coupled_share_of_the_zone_that_gives_half_of_lambda_percent": 40, "superconducting_temperature_K": 0.0, "superconducting_temperature_at_other_mu_star_K": {"0.10": 0, "0.16": 0}, "superconducting_temperature_anisotropic_K": 0.0, "sommerfeld_coefficient_with_phonon_enhancement_mJ_per_K2_per_mol_of_formula_units": 2.8, "states_of_both_spins_at_fermi_level_per_eV_per_atom": 0.33, "plasma_energy_eV": 4.6, "root_mean_square_fermi_speed_1e6_m_per_s": 0.67, "coupling_weighted_logarithmic_mean_phonon_energy_meV": 12, "coupling_weighted_root_mean_square_phonon_energy_meV": 17, "lambda_times_mean_square_phonon_energy_meV2": 50, "phonon_energy_below_which_half_of_lambda_lies_meV": 10, "highest_phonon_energy_meV": 33}, "structure": {"cell": {"a": 3.542, "c": 8.757}, "sites": [["Sc", "2a", 0, 0, 0], ["Au", "4e", 0, 0, 0.3368]], "relaxed_in": "r²SCAN", "starting_structure": "a calculated one from the Materials Project"}, "ground_state": {"method": "r²SCAN", "program": "dft", "energy_above_hull_meV_per_atom": 0, "magnetic_order": "none"}, "notes_on_the_results": {"notes": ["With an eighth of the points on the mesh for the Fermi surface, λ comes out within 1%. The full mesh's density of states is within 3% of the converged one. The phonons' own mesh wasn't refined. At q = (0.5, 0, 0.5) in the reciprocal axes of the cell that is given, where a distortion would double the primitive cell, the phonons are merely interpolated, so an instability there could be missed."]}, "run_times": {"this_property": ["r²SCAN single point (3 atoms, 200 k-points): 3 s on 4 vCPUs (Intel Xeon 6975P-C).", "r²SCAN relaxation (3 atoms, 864 k-points, 4 steps): 6 s on 4 vCPUs (AMD EPYC 9R45).", "r²SCAN relaxation (3 atoms, 4,000 k-points, 3 steps): 9 s on 16 vCPUs (AMD EPYC).", "r²SCAN DFPT electron–phonon coupling with its ground state, Boltzmann resistivity and Eliashberg equations (3 atoms, 864 k-points, 32-point q-mesh, 16,384-point fine k- and q-mesh): 35 min on 16 vCPUs (AMD EPYC).", "Together these used 9.3 vCPU-hours."]}}